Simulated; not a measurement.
{"formula": "CsBi3Se5", "space_group": "Pnma", "property": "relaxed structure and ground state", "method": {"name": "SCAN", "program": "VASP 6.6.1", "in_general": "The crystal is relaxed with density functional theory in VASP, a plane-wave PAW code, using SCAN, a meta-GGA functional, with spin. DFT starts from a learned potential's guess (PET-MAD or PET-OMat) where that lies near the starting structure, and from the starting structure too where the guess goes far. A few collinear magnetic orders are tried wherever a moment survives, and the relaxation keeps the starting symmetry unless such an order lowers it. All this is at 0 K, for perfectly ordered crystals, without zero-point energy, spin–orbit coupling, a Hubbard U or long-range dispersion forces. VASP gives the energies, forces and stresses, and our own optimiser moves the atoms and the cell, with the stress corrected for the finite cutoff.", "caveats": ["Spin–orbit coupling, which is left out, may narrow or close this gap. In our tests on 266 insulators with bismuth, pooled over methods from PBE and r²SCAN to hybrids and G₀W₀, it took 0.45 eV off the gap in the median, and up to 1.7."]}, "values": {"volume_Å3_per_atom": 33.04, "density_g_per_cm3": 6.45, "formation_energy_eV_per_atom": -0.565, "band_gap_eV": 1.12, "least_direct_gap_eV": 1.26, "magnetic_order": "none"}, "structure": {"cell": {"a": 22.872, "b": 4.17, "c": 12.468}, "sites": [["Cs", "4c", 0.2127, 0.25, 0.0108], ["Bi", "4c", 0.0244, 0.25, 0.1362], ["Bi", "4c", 0.1224, 0.25, 0.696], ["Bi", "4c", 0.4266, 0.25, 0.9074], ["Se", "4c", 0.0619, 0.25, 0.9156], ["Se", "4c", 0.154, 0.25, 0.4739], ["Se", "4c", 0.3027, 0.25, 0.2528], ["Se", "4c", 0.3891, 0.25, 0.6949], ["Se", "4c", 0.4808, 0.25, 0.1394]], "relaxed_in": "SCAN", "starting_structure": "a measured one from the Crystallography Open Database", "before_relaxation": {"space_group": "Pnma", "cell": {"a": 22.74, "b": 4.171, "c": 12.472}, "sites": [["Cs", "4c", 0.212, 0.25, 0.0115], ["Bi", "4c", 0.0238, 0.25, 0.1366], ["Bi", "4c", 0.1237, 0.25, 0.6937], ["Bi", "4c", 0.4255, 0.25, 0.9062], ["Se", "4c", 0.0633, 0.25, 0.9154], ["Se", "4c", 0.1561, 0.25, 0.4714], ["Se", "4c", 0.3011, 0.25, 0.2526], ["Se", "4c", 0.388, 0.25, 0.6942], ["Se", "4c", 0.4808, 0.25, 0.139]]}}, "measured": ["Measured at an unlisted temperature: a = 22.740 Å, b = 4.171 Å and c = 12.472 Å (Kim et al., Chemical Communications, 2006; COD 7100873). The relaxed volume is 0.5% larger. In the measured cell, the relaxed fractional coordinates put every atom within 0.06 Å of its measured place."], "notes_on_the_results": {"notes": ["Relaxed CsBi₃Se₅: space group Pnma, 36 atoms in the primitive cell, 33.04 Å³ per atom, 6.45 g/cm³", "Neighbours: Cs has 8 Se at 3.65 to 3.88 Å. Bi1 and Bi3 have 6 Se at 2.78 to 3.15 Å [BiSe₆ octahedron, uneven bonds, angles 84 to 94°]. Bi2 has 6 Se at 2.79 to 3.23 Å [BiSe₆ octahedron, uneven bonds, angles 80 to 97°]. Se1 has 4 Bi (1 at 2.88, 2 at 2.94 and 1 at 3.07 Å) and 1 Cs at 3.65 Å. Se2 and Se4 have 3 Bi at 2.78 to 2.97 Å and 2 Cs at 3.72 to 3.88 Å. Se3 has 2 Bi at 2.79 Å (97° apart) and 3 Cs (1 at 3.65 and 2 at 3.85 Å). Se5 has 6 Bi at 2.97 to 3.23 Å.", "Formation energy: −0.565 eV per atom, from bcc Cs (space group Im-3m), rhombohedral Bi (space group R-3m) and trigonal Se (space group P3_121).", "Magnetism: no moments survive from a start with parallel spins.", "Band gap (SCAN): 1.12 eV, indirect, from a point near k = (0, 0.17, 0.22) to the zone-boundary point k = (0, 0, 0.5). At their nearest, the two edges' k-points lie 0.29 Å⁻¹ apart. The least direct gap is 1.26 eV, at the zone-boundary point k = (0.5, 0, 0.5). Spin–orbit coupling, which is left out, may narrow or close this gap. In our tests on 266 insulators with bismuth, pooled over methods from PBE and r²SCAN to hybrids and G₀W₀, it took 0.45 eV off the gap in the median, and up to 1.7. Here k is in the reciprocal axes of the conventional cell."]}, "run_times": {"this_calculation": ["The learned potential PET-MAD, first guess at the structure, which DFT may not use (36 atoms): 13 s on 4 vCPUs (AMD EPYC).", "VASP, SCAN single point, 2 runs (36 atoms): 7.0 min (6 k-points, spin-polarised, light settings) and 18 min (20 k-points) on 16 vCPUs (AMD EPYC).", "The learned potential PET-OMat, finite-difference Hessian to precondition DFT's relaxation (36 atoms): 13 s on 4 vCPUs (AMD EPYC).", "VASP, SCAN relaxation (36 atoms, 6 k-points, 4 steps): 16 min on 16 vCPUs (AMD EPYC).", "VASP, SCAN single point with band energies, unfinished (36 atoms, 10 k-points): 6.0 h on 16 vCPUs (AMD EPYC).", "VASP, SCAN single point with band energies (36 atoms, 20 k-points, bands at 146 k-points): 3.4 h on 16 vCPUs (AMD EPYC).", "Together these used 161 vCPU-hours."]}}